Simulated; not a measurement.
{"formula": "C6H6CaCl2N2O", "space_group": "Pc", "property": "orbital make-up of the electronic states", "method": {"name": "r²SCAN+rVV10, with Löwdin's projections of the states", "program": "our DFT code", "known_error": "In our tests on 61 crystals, our DFT code and VASP agreed within 0.05 eV on a centre and 1 point on a share nine times in ten, but another choice of orbitals often changes a share by 10 to 60% of itself, and typically moves a centre by 0.1 eV, or by 0.3 for an early metal's d and 0.7 for a metal's p."}, "notes": ["Our DFT code projects the states on free atoms' orbitals, made orthogonal by Löwdin's method, and our own script averages over energy, so counts and shares are approximate.", "A shell's centre is the mean energy of the middle 80% of its filled states, over all its element's atoms, and its marks are the means around their 10% and 90% points. Its count includes its share of the bonds, so a formally empty shell has one too.", "What a shell has below the lowest energy that is counted, as in the 2s bands of N, O and F, is left out, so its count can be short.", "Energies are from the valence-band top, and states are counted down to −12 eV. A shell may have gaps between its marks, so its centre is a mean and needn't be a level. Weight in a distant band can pull a mark far out, and the centre too.", "The shares of the highest filled and the lowest empty state are means over any states that are degenerate with them. Those within 0.3 eV can differ, since a flatter band nearby can outweigh that state.", "The rest of the states lies in shells that aren't named, such as most elements' outer s, or in no orbital, as between the atoms. Most metals' empty p shells aren't projected on, so their neighbours' counts and shares take in part of that weight.", "The empty d shell of Ca is projected on for the shares, and not for the counts.", "The d shell of Ca is wide enough to take in part of the neighbours' states, so its weight in the filled states can be too high.", "The remaining notes are on the crystal's structure and ground state.", "The gap in r²SCAN+rVV10 is typically 20 to 30% too narrow, by our tests."], "structure": {"cell": {"a": 3.883, "b": 8.152, "c": 14.905, "beta": 98.07}, "sites": [["Ca", "2a", 0.004, 0.073, -0.0036], ["C", "2a", -0.0424, 0.4516, 0.3148], ["C", "2a", 0.0192, 0.2203, 0.7849], ["C", "2a", 0.0512, 0.4973, 0.7328], ["C", "2a", 0.0762, 0.3296, 0.7166], ["C", "2a", 0.152, 0.2593, 0.6295], ["C", "2a", 0.9078, 0.4307, 0.8789], ["O", "2a", 0.0848, 0.1125, 0.6121], ["N", "2a", 0.2874, 0.3566, 0.5717], ["N", "2a", 0.9439, 0.2692, 0.8654], ["H", "2a", 0.0411, 0.0894, 0.7742], ["H", "2a", 0.0942, 0.4123, 0.1823], ["H", "2a", 0.3587, 0.4747, 0.5855], ["H", "2a", 0.3495, 0.304, 0.5141], ["H", "2a", 0.8371, 0.4655, 0.9442], ["H", "2a", 0.9245, 0.3229, 0.3291], ["Cl", "2a", 0.4656, 0.1037, 0.4114], ["Cl", "2a", 0.5446, 0.2603, 0.0727]], "relaxed_in": "r²SCAN+rVV10", "starting_structure": "a measured one from the Crystallography Open Database"}, "values": {"filled_shells": {"C 2p": {"electrons_per_atom": 2.7, "centre_eV": -4.36, "lower_mark_eV": -9.2, "upper_mark_eV": -0.5}, "O 2p": {"electrons_per_atom": 4.8, "centre_eV": -2.43, "lower_mark_eV": -6.0, "upper_mark_eV": -0.1}, "N 2p": {"electrons_per_atom": 3.9, "centre_eV": -4.05, "lower_mark_eV": -9.2, "upper_mark_eV": -0.4}, "H 1s": {"electrons_per_atom": 0.6, "centre_eV": -5.6, "lower_mark_eV": -9.5, "upper_mark_eV": -2.4}, "Cl 3p": {"electrons_per_atom": 5.8, "centre_eV": -0.77, "lower_mark_eV": -1.5, "upper_mark_eV": -0.3}}, "shares_within_0.3_eV_of_the_valence_band_top_percent": {"Cl 3p": 35, "C 2p": 30, "O 2p": 20, "N 2p": 10, "H 1s": 1, "Ca 3d": 1, "the rest": 2}, "shares_within_0.3_eV_of_the_conduction_band_bottom_percent": {"C 2p": 72, "N 2p": 14, "O 2p": 7, "Ca 3d": 2, "the rest": 4}, "shares_of_the_highest_filled_state_percent": {"O 2p": 33, "C 2p": 28, "Cl 3p": 20, "N 2p": 13, "H 1s": 1, "the rest": 3}, "shares_of_the_lowest_empty_state_percent": {"C 2p": 70, "N 2p": 15, "O 2p": 6, "Ca 3d": 4, "Cl 3p": 1, "the rest": 5}}, "ground_state": {"method": "r²SCAN+rVV10", "program": "our DFT code", "energy_above_hull_meV_per_atom": 167, "magnetic_order": "none"}, "run_times": {"this_property": ["Our DFT code, r²SCAN+rVV10 single point with density of states, 2 runs (36 atoms, 63 k-points, 420-point k-mesh for the density of states): 1.9 to 2.0 min each on 16 vCPUs (AMD EPYC).", "Of these, the runs added for the analysis of the shells (methods run: r²SCAN+rVV10) used 32 vCPU-minutes.", "Of these, the runs added for the analysis of the band edges (methods run: r²SCAN+rVV10) used 30 vCPU-minutes.", "A calculation may also rest on runs that weren't added for it."]}}